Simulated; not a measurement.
{"molecule": "RuH(iPr-amd)(CO)2", "what": "The cross section and rate for the ionisation of dicarbonyl(N,N'-diisopropylacetamidinato)hydridoruthenium by electrons, with its polarisability, in the gas", "formula": "C10H18N2O2Ru", "ligands": {"iPr-amd": "N,N'-diisopropylacetamidinato", "CO": "carbonyl"}, "about": "Each species is calculated as one molecule in vacuum, in its lowest form found. Molecules are chosen to fill series, and some have never been made.", "series": ["The ions of RuH(CO)2X, in the gas"], "method": {"structure": "The lowest form found of the neutral, a singlet, from starts that the learned potential OrbMol-v2 proposed. It was relaxed in ωB97X-D3(BJ), in PySCF.", "cross_section": "The binary-encounter-Bethe (BEB) model of Kim and Rudd (Phys. Rev. A 50, 3954), a formula with no fitted constant, on the binding and kinetic energies of Hartree–Fock orbitals from PySCF 2.15.1. Those are in def2-TZVP. The level with the largest share (99%) of the orbital that ωB97X-D3(BJ)'s ion lacks is moved to ωB97M-V's vertical ionisation energy, as is any that lies above that, and the others keep Hartree–Fock's energies, which are often too deep. The rates depend strongly on those levels, so they're rougher than the peak. It's the total over all the ions that a collision gives, but leaves out excitation followed by autoionisation. Orbitals of like energies are listed together. Atoms beyond Ne have that basis uncontracted, and SBKJC core potentials, after Huo and Kim (Chem. Phys. Lett. 319, 576). Ionisation from those cores is left out.", "on_G₀W₀'s_levels": "The same sum, on ωB97X-D3(BJ)'s orbitals in that basis, with their binding energies from PySCF's G₀W₀ (density-fitted, by analytic continuation), and with no level moved. Each estimates a band of the photoelectron spectrum, without spin–orbit coupling, though beyond about 20 eV a real band often breaks up into satellites. Levels that DFT puts deeper than 40 eV only keep DFT's energies, and are marked so. A level's make-up is Löwdin's, in the free atoms' orbitals.", "dipole_and_polarisability": "ωB97M-V without its VV10 term, in PySCF, with all electrons in x2c-TZVPPall and diffuse functions. The polarisability is the electronic part alone, from the dipole in small static fields."}, "checks_against_measurements": ["On 1 measured peak cross section of a transition metal's compound, BEB on Hartree–Fock's levels is off by 0.30 Å² (2.0%), but that is too few to judge. BEB on G₀W₀'s levels is off by 9.7%.", "The rates, and the cross sections away from the peak, aren't checked.", "On 23 measured first photoelectron bands of transition metals' compounds (mostly closed shells), G₀W₀ is off by a mean of 0.25 eV (2.6%) and at most 0.7 eV, which passes the limit of 5% that was set beforehand. Their deeper levels aren't checked.", "On 16 measured polarisabilities (of hydrides, halides, three metallocenes and OsO4), ωB97M-V is off by a mean of 0.31 Å³ (3.6%), which passes the limit of 6% that was set beforehand, as do its trends. It had no case like this one, so this counts as unchecked."], "vertical_ionisation_energy_eV": {"ωB97M-V": 7.28, "PBE0-D3(BJ)": 7.17, "r²SCAN-D4": 7.11, "B2GP-PLYP-D3(BJ)": 7.48}, "Hartree–Fock_orbitals_[binding_eV,kinetic_eV,electrons]": [[8.4, 49.8, 2, "moved to the ionisation energy"], [10.4, 58.8, 2], [10.8, 55.6, 2], [11.2, 60.6, 2], [11.5, 52.4, 2], [11.9, 43.7, 2], [12.3, 34.9, 2], [12.6, 37.7, 2], [13.0, 38.1, 2], [13.3, 32.8, 4], [13.7, 32.0, 2], [13.9, 35.8, 2], [14.5, 28.7, 6], [15.3, 28.8, 4], [15.8, 28.7, 2], [16.3, 27.9, 4], [16.8, 28.7, 2], [16.9, 54.1, 2], [17.3, 51.1, 6], [17.6, 41.5, 2], [17.7, 51.6, 2], [18.2, 41.9, 2], [18.5, 31.7, 2], [19.5, 37.8, 2], [20.9, 38.5, 2], [21.8, 67.7, 4], [22.7, 39.6, 2], [25.2, 34.9, 4], [27.0, 37.4, 2], [27.1, 42.3, 2], [28.8, 37.6, 2], [31.6, 46.4, 2], [34.4, 48.5, 2], [40.7, 77.2, 4], [60.3, 59.7, 6], [87.7, 37.2, 2], [306.6, 436.0, 20], [422.4, 601.8, 4], [561.8, 794.4, 4]], "BEB_cross_section_Å²": {"8 eV": 0.145, "10 eV": 0.566, "12 eV": 1.25, "15 eV": 3.76, "20 eV": 10.4, "30 eV": 21.5, "50 eV": 31.4, "70 eV": 34.0, "100 eV": 33.8, "200 eV": 27.6, "500 eV": 16.6, "1000 eV": 10.1}, "its_peak": {"eV": 81, "Å²": 34.2}, "BEB_rate_coefficient_for_Maxwellian_electrons_m³_per_s": {"kT = 2 eV": {"value": 9e-16, "with_the_methods'_highest_and_lowest_ionisation_energies": [8.3e-16, 9.7e-16]}, "kT = 3 eV": {"value": 6.2e-15, "with_the_methods'_highest_and_lowest_ionisation_energies": [5.9e-15, 6.4e-15]}, "kT = 5 eV": {"value": 3.9e-14, "with_the_methods'_highest_and_lowest_ionisation_energies": [3.9e-14, 4e-14]}, "kT = 10 eV": {"value": 2.1e-13, "with_the_methods'_highest_and_lowest_ionisation_energies": [2.1e-13, 2.2e-13]}}, "on_G₀W₀'s_levels": {"G₀W₀_levels_[binding_eV,kinetic_eV,electrons,make-up]": [[7.5, 53.3, 2, "73% N 2p"], [8.6, 60.8, 2, "65% Ru 4d"], [9.2, 59.6, 4, "68% Ru 4d"], [10.1, 50.3, 2, "39% N 2p, 23% C 2p"], [10.7, 43.8, 2, "40% N 2p, 22% C 2p"], [11.5, 38.3, 2, "60% C 2p"], [11.7, 35.5, 2, "45% H 1s, 33% Ru 4d"], [12.1, 38.6, 2, "59% C 2p, 22% H 1s"], [12.4, 33.5, 4, "55% C 2p, 32% H 1s"], [12.7, 32.9, 2, "47% C 2p, 30% H 1s"], [12.9, 36.9, 2, "45% C 2p, 30% H 1s"], [13.6, 29.6, 6, "56% C 2p, 36% H 1s"], [14.3, 29.5, 4, "64% C 2p, 29% H 1s"], [14.7, 30.3, 2, "59% C 2p, 27% H 1s"], [15.1, 32.9, 4, "60% C 2p, 21% H 1s"], [15.2, 52.5, 4, "60% O 2p, 30% C 2p"], [15.3, 42.9, 6, "42% C 2p, 29% O 2p"], [15.4, 54.0, 2, "30% O 2p, 24% C 2p"], [15.6, 46.4, 2, "43% O 2p, 40% C 2p"], [16.2, 37.0, 2, "52% C 2p"], [16.8, 31.9, 2, "54% C 2p, 24% N 2p"], [17.4, 38.5, 2, "42% C 2p"], [18.5, 64.6, 4, "40% O 2p, 24% C 2s"], [18.7, 41.6, 2, "28% C 2p, 26% C 2s"], [20.2, 40.7, 2, "29% C 2s, 23% N 2p"], [22.3, 35.8, 4, "48% C 2s, 33% H 1s"], [23.5, 40.9, 4, "40% C 2s, 22% H 1s"], [25.0, 38.7, 2, "59% C 2s"], [26.7, 46.9, 2, "34% N 2s, 30% C 2s"], [28.9, 49.3, 2, "40% N 2s, 34% C 2s"], [34.1, 78.3, 4, "57% O 2s"], [53.3, 60.1, 6, "97% Ru 4p", "DFT's"], [76.8, 37.5, 2, "94% Ru 4s", "DFT's"], [280.5, 435.5, 20, "99% C 1s", "DFT's"], [391.6, 601.3, 4, "100% N 1s", "DFT's"], [524.8, 793.7, 4, "100% O 1s", "DFT's"]], "BEB_cross_section_Å²": {"8 eV": 0.0954, "10 eV": 0.805, "12 eV": 2.2, "15 eV": 5.9, "20 eV": 14.5, "30 eV": 27.1, "50 eV": 37.6, "70 eV": 40.1, "100 eV": 39.3, "200 eV": 31.7, "500 eV": 18.8, "1000 eV": 11.5}, "its_peak": {"eV": 76, "Å²": 40.2}, "BEB_rate_coefficient_for_Maxwellian_electrons_m³_per_s": {"kT = 2 eV": 1.3e-15, "kT = 3 eV": 9.1e-15, "kT = 5 eV": 5.5e-14, "kT = 10 eV": 2.8e-13}, "agreement": "Its first level, at 7.47 eV, is 3% above ωB97M-V's vertical ionisation energy. Its peak is 17% above that on Hartree–Fock's levels, and its rate at kT = 3 eV is 47% above theirs."}, "in_ωB97M-V": {"dipole_moment_D": 3.85, "mean_polarisability_Å³": 26.9}, "atoms_in_ωB97X-D3(BJ)_Å": "Ru 0.000 0.000 0.000; H 0.447 -0.415 -1.414; C -0.938 3.654 -0.507; C -1.656 2.583 -1.325; C -1.075 2.471 -2.737; N -1.570 1.311 -0.632; C -2.454 0.321 -0.722; C -3.787 0.390 -1.418; N -1.980 -0.774 -0.130; C -2.582 -2.091 -0.236; C -2.359 -2.856 1.067; C -2.014 -2.853 -1.436; H 0.133 3.417 -0.415; H -1.026 4.642 -0.987; H -1.363 3.718 0.507; H -2.717 2.882 -1.405; H -1.117 3.436 -3.268; H -0.022 2.148 -2.683; H -1.625 1.724 -3.331; H -4.580 0.007 -0.759; H -3.769 -0.241 -2.320; H -4.041 1.413 -1.715; H -3.672 -1.979 -0.379; H -2.823 -3.855 1.026; H -1.281 -2.991 1.252; H -2.784 -2.305 1.920; H -0.925 -2.976 -1.320; H -2.190 -2.303 -2.374; H -2.469 -3.852 -1.529; C 1.004 -1.469 0.568; O 1.607 -2.396 0.872; C 1.528 1.077 -0.015; O 2.465 1.738 -0.068", "run_times": ["ωB97X-D3(BJ) relaxations of a neutral species, with its vibrations, and its single points in four functionals and with spin–orbit coupling, and its ions at that structure, its Hartree–Fock orbitals and its dipole in small fields, in PySCF (33 atoms): 5,238 s on 16 vCPUs (AMD EPYC).", "ωB97X-D3(BJ) single points of a neutral and its cation, with the neutral's Hartree–Fock orbitals and G0W0 levels, in PySCF (33 atoms): 657 s on 32 vCPUs (Intel Xeon)."]}